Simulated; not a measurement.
{"formula": "Tl6IBr3F2", "space_group": "C2/m", "property": "orbital make-up of the electronic states", "method": {"name": "r²SCAN+rVV10, with Löwdin's projections of the states", "program": "our DFT code", "known_error": "In our tests on 61 crystals, our DFT code and VASP agreed within 0.05 eV on a centre and 1 point on a share nine times in ten, but another choice of orbitals often changes a share by 10 to 60% of itself, and typically moves a centre by 0.1 eV, or by 0.3 for an early metal's d and 0.7 for a metal's p."}, "notes": ["Our DFT code projects the states on free atoms' orbitals, made orthogonal by Löwdin's method, and our own script averages over energy, so counts and shares are approximate.", "A shell's centre is the mean energy of the middle 80% of its filled states, over all its element's atoms, and its marks are the means around their 10% and 90% points. Its count includes its share of the bonds, so a formally empty shell has one too.", "What a shell has below the lowest energy that is counted, as in the 2s bands of N, O and F, is left out, so its count can be short.", "Energies are from the valence-band top, and states are counted down to −12 eV, or −17 for Tl 6s. A shell may have gaps between its marks, so its centre is a mean and needn't be a level. Weight in a distant band can pull a mark far out, and the centre too.", "The shares of the highest filled and the lowest empty state are means over any states that are degenerate with them. Those within 0.3 eV can differ, since a flatter band nearby can outweigh that state.", "The rest of the states lies in shells that aren't named, such as most elements' outer s, or in no orbital, as between the atoms.", "These states are calculated without spin–orbit coupling, which would split Br 4p, I 5p and Tl 6p.", "The remaining notes are on the crystal's structure and ground state.", "Without spin–orbit coupling, the gap in r²SCAN+rVV10 of a halide of Tl or Pb is typically about 10% too narrow.", "With spin–orbit coupling a gap in r²SCAN+rVV10 is usually too narrow, so it needn't be nearer the real one than the gap without."], "caution": "The crystal's structure or ground state is in some doubt; see the notes after the results.", "structure": {"cell": {"a": 17.92, "b": 4.927, "c": 7.951, "beta": 95.11}, "sites": [["Tl", "4i", 0.1904, 0, 0.0627], ["Tl", "4i", 0.1859, 0, 0.5562], ["Tl", "4i", 0.4441, 0, 0.7204], ["I", "2a", 0, 0, 0], ["Br", "2c", 0, 0, 0.5], ["Br", "4i", 0.3644, 0, 0.2477], ["F", "4i", 0.282, 0, 0.7954]], "relaxed_in": "r²SCAN+rVV10", "starting_structure": "a calculated one from the Alexandria database"}, "values": {"filled_shells": {"Tl 6s": {"electrons_per_atom": 1.8, "centre_eV": -3.88, "lower_mark_eV": -5.7, "upper_mark_eV": -0.8}, "Tl 6p": {"electrons_per_atom": 0.8, "centre_eV": -3.02, "lower_mark_eV": -6.8, "upper_mark_eV": -1.0}, "I 5p": {"electrons_per_atom": 5.2, "centre_eV": -1.28, "lower_mark_eV": -3.6, "upper_mark_eV": -0.4}, "Br 4p": {"electrons_per_atom": 5.3, "centre_eV": -1.82, "lower_mark_eV": -3.9, "upper_mark_eV": -0.8}, "F 2p": {"electrons_per_atom": 5.6, "centre_eV": -3.18, "lower_mark_eV": -5.0, "upper_mark_eV": -1.8}}, "shares_within_0.3_eV_of_the_valence_band_top_percent": {"I 5p": 36, "Br 4p": 29, "Tl 6s": 25, "Tl 6p": 7, "F 2p": 3, "the rest": 1}, "shares_within_0.3_eV_of_the_conduction_band_bottom_percent": {"Tl 6p": 79, "Tl 6s": 3, "Br 4p": 2, "I 5p": 1, "F 2p": 1, "the rest": 14}, "shares_of_the_highest_filled_state_percent": {"I 5p": 32, "Br 4p": 29, "Tl 6s": 28, "Tl 6p": 7, "F 2p": 3, "the rest": 1}, "shares_of_the_lowest_empty_state_percent": {"Tl 6p": 82, "Tl 6s": 2, "the rest": 15}}, "ground_state": {"method": "r²SCAN+rVV10", "program": "our DFT code", "energy_above_hull_meV_per_atom": 69, "magnetic_order": "none"}, "notes_on_the_results": {"notes": ["The remaining notes are on the crystal's structure and ground state.", "The crystal's relaxation moved far from the starting structure."]}, "run_times": {"this_property": ["Our DFT code, r²SCAN+rVV10 single point with density of states (12 atoms, 144 k-points, 1,008-point k-mesh for the density of states): 60 s on 16 vCPUs (Intel Xeon)."]}}